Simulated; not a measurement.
{"formula": "Rb2SrP2O6", "space_group": "C2/m", "property": "orbital make-up of the electronic states", "method": {"name": "r²SCAN, with Löwdin's projections of the states", "program": "our DFT code", "known_error": "In our tests on 61 crystals, our DFT code and VASP agreed within 0.05 eV on a centre and 1 point on a share nine times in ten, but another choice of orbitals often changes a share by 10 to 60% of itself, and typically moves a centre by 0.1 eV, or by 0.3 for an early metal's d and 0.7 for a metal's p."}, "notes": ["Our DFT code projects the states on free atoms' orbitals, made orthogonal by Löwdin's method, and our own script averages over energy, so counts and shares are approximate.", "A shell's centre is the mean energy of the middle 80% of its filled states, over all its element's atoms, and its marks are the means around their 10% and 90% points. Its count includes its share of the bonds, so a formally empty shell has one too.", "What a shell has below the lowest energy that is counted, as in the 2s bands of N, O and F, is left out, so its count can be short.", "Energies are from the valence-band top, and states are counted down to −12 eV, or −17 for Rb 4p. A shell may have gaps between its marks, so its centre is a mean and needn't be a level. Weight in a distant band can pull a mark far out, and the centre too.", "The shares of the highest filled and the lowest empty state are means over any states that are degenerate with them. Those within 0.3 eV can differ, since a flatter band nearby can outweigh that state.", "The empty d shell of Sr is projected on for the shares, and not for the counts.", "The d shell of Sr is wide enough to take in part of the neighbours' states, so its weight in the filled states can be too high.", "These states are calculated without spin–orbit coupling, which would split Rb 4p.", "The remaining notes are on the crystal's structure and ground state.", "The gap in r²SCAN is typically 20 to 30% too narrow, by our tests."], "caution": "Some of these results are doubtful; see the notes after them.", "values": {"filled_shells": {"Rb 4p": {"electrons_per_atom": 6.0, "centre_eV": -9.38, "lower_mark_eV": -9.5, "upper_mark_eV": -9.2}, "P 3p": {"electrons_per_atom": 1.5, "centre_eV": -5.09, "lower_mark_eV": -8.9, "upper_mark_eV": -1.9}, "O 2p": {"electrons_per_atom": 5.1, "centre_eV": -2.72, "lower_mark_eV": -5.6, "upper_mark_eV": -0.8}}, "shares_within_0.3_eV_of_the_valence_band_top_percent": {"O 2p": 68, "P 3p": 11, "Sr 4d": 3, "the rest": 18}, "shares_within_0.3_eV_of_the_conduction_band_bottom_percent": {"P 3p": 8, "O 2p": 4, "Sr 4d": 4, "the rest": 83}, "shares_of_the_highest_filled_state_percent": {"O 2p": 71, "P 3p": 11, "the rest": 17}, "shares_of_the_lowest_empty_state_percent": {"P 3p": 9, "Sr 4d": 5, "O 2p": 3, "the rest": 83}}, "structure": {"cell": {"a": 10.479, "b": 5.996, "c": 6.954, "beta": 122.39}, "sites": [["Rb", "4i", 0.2191, 0, 0.6938], ["Sr", "2a", 0, 0, 0], ["P", "4i", 0.4517, 0, 0.3162], ["O", "4i", 0.2795, 0, 0.1999], ["O", "8j", 0.0097, 0.2875, 0.2643]], "relaxed_in": "r²SCAN", "starting_structure": "a calculated one from the Alexandria database"}, "ground_state": {"method": "r²SCAN", "program": "our DFT code", "energy_above_hull_meV_per_atom": 3, "magnetic_order": "none"}, "notes_on_the_results": {"notes": ["The highest energy at which Rb 4p holds most of the states is −9.20 eV, and the next band begins 0.15 eV above that.", "The rest of the states lies in shells that aren't named, such as most elements' outer s, or in no orbital, as between the atoms. At the conduction-band bottom it is so large that the named shells are a poor description. Most metals' empty p shells aren't projected on, so their neighbours' counts and shares take in part of that weight."]}, "run_times": {"this_property": ["Our DFT code, r²SCAN single point with density of states, 2 runs (11 atoms, 5×5×5 k-mesh, 11×11×11 k-mesh for the density of states): 26 to 36 s each on 16 vCPUs (Intel Xeon).", "Of these, the runs added for the analysis of the shells (methods run: r²SCAN) used 9.6 vCPU-minutes.", "Of these, the runs added for the analysis of the band edges (methods run: r²SCAN) used 6.9 vCPU-minutes.", "A calculation may also rest on runs that weren't added for it."]}}